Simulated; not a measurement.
{"formula": "C4H6CuO5", "space_group": "Pmn2_1", "property": "relaxed structure and formation energy", "method": {"name": "r²SCAN+rVV10", "program": "dft", "known_error": "On molecular and organic crystals with hydrogen in our tests, none with a Hubbard U, it put 14 formation energies 0.1 eV per atom below their measured enthalpies, and made volumes 5% too small, on average. Its competing phases and elements may have used one too. Put on one zero, their energies agreed within 0.13 meV per atom in nine of ten, but about one magnetic run in fifty ended in another state."}, "notes": ["The hull is built from a list of measured and predicted phases of these elements, in the same method. Most of those were relaxed by a learned potential and then loosely by DFT, which in a few left the potential's cell as it was.", "In our tests the cohesive energies of 22 transition metals missed by 0.4 eV per atom on average, and a compound carries its elements' errors in proportion.", "The formation energy leaves out zero-point energy, which matters with so much hydrogen.", "An organic compound can lie far above the hull and still keep, since its bonds change only over high barriers.", "The groups are judged by their atoms' distances, and leave out bonds to metals.", "A label such as H1 counts that element's sites, in the structure's order.", "The formation energy is relative to fcc Cu, H₂ molecules, graphite and O₂ molecules.", "Our list of phases has no other structure of this formula, so none was compared.", "r²SCAN binds monovalent Cu in oxides too weakly against divalent Cu and the metal, by about 0.1 eV for each Cu atom in our test against measurement. So it makes Cu₂O unstable against CuO and Cu, though the real one is stable.", "Without a U, the gap in r²SCAN+rVV10 of a compound with moments on an open d shell can be several times too narrow.", "r²SCAN+rVV10 can choose the wrong magnetic order, or give one to a crystal that really has none."], "caution": "Some of these results are doubtful; see the notes after them.", "values": {"formation_energy_eV_per_atom": -0.746, "energy_above_hull_meV_per_atom": 114, "cohesive_energy_eV_per_atom": 4.7, "band_gap_eV": 1.61, "gap_is_direct": false, "least_direct_gap_eV": 1.64, "density_g_per_cm3": 2.35, "volume_Å3_per_atom": 8.71, "magnetic_order": "ferromagnetic", "kind_of_order_is_decided_in_this_method": false, "net_moment_μB_per_formula_unit": 1.0, "covalent_groups_of_non_metals_per_formula_unit": {"C4H4O4": 1, "H2O": 1}, "dimensions_of_bonding": 2, "is_polar": true, "nearest_neighbours_Å": {"H–O": 0.97, "H–C": 1.09, "C–O": 1.26, "Cu–O": 1.94}, "neighbours": {"Cu": "5 O (2 at 1.94, 2 at 1.96 and 1 at 2.25 Å) [CuO₅ square pyramid]", "H1, H2 and H4": "1 C at 1.09 to 1.10 Å", "H3": "1 O at 0.97 Å, facing 1 O at 1.82 Å (O–H···O 153°)", "C1": "3 H at 1.09 Å and 1 C at 1.52 Å", "C2": "1 H at 1.10 Å and 3 C (1 at 1.52 and 2 at 1.53 Å)", "C3": "2 O at 1.26 and 1.27 Å (122° apart) and 1 C at 1.53 Å", "O1": "2 H at 0.97 Å (105° apart) and 1 Cu at 2.25 Å", "O2 and O3": "1 C at 1.26 to 1.27 Å and 1 Cu at 1.94 to 1.96 Å (C–O–Cu 123 to 126°)"}, "lowest_mixture_of_other_formulas": [{"formula": "H2O", "space_group": "R-3", "share_of_atoms": 0.562, "formation_energy_eV_per_atom": -1.067, "structure_is_from": "the Materials Project"}, {"formula": "CO2", "space_group": "Pa-3", "share_of_atoms": 0.188, "formation_energy_eV_per_atom": -1.384, "structure_is_from": "the Materials Project"}, {"formula": "C", "share_of_atoms": 0.188}, {"formula": "Cu", "share_of_atoms": 0.062}], "energy_above_that_mixture_meV_per_atom": 114}, "structure": {"cell": {"a": 7.031, "b": 6.029, "c": 6.579}, "sites": [["Cu", "2a", 0, 0.0851, 0], ["H", "2a", 0, 0.4732, 0.5446], ["H", "2a", 0, 0.5861, 0.0872], ["H", "4b", 0.1103, 0.8575, 0.7054], ["H", "4b", 0.1264, 0.3275, 0.3547], ["C", "2a", 0, 0.427, 0.3843], ["C", "2a", 0, 0.631, 0.2492], ["C", "4b", 0.1769, 0.7748, 0.275], ["O", "2a", 0, 0.8006, 0.7784], ["O", "4b", 0.1958, 0.9478, 0.1667], ["O", "4b", 0.2005, 0.2842, 0.9028]], "relaxed_in": "r²SCAN+rVV10", "before_relaxation": {"source": "a measured one from the Crystallography Open Database", "space_group": "Pmn2_1", "cell": {"a": 6.998, "b": 6.203, "c": 6.796}, "sites": [["Cu", "2a", 0, 0.0749, 0], ["H", "2a", 0, 0.472, 0.4916], ["H", "2a", 0, 0.593, 0.1026], ["H", "4b", 0.087, 0.805, 0.7416], ["H", "4b", 0.106, 0.363, 0.3596], ["C", "2a", 0, 0.4427, 0.38], ["C", "2a", 0, 0.6408, 0.2492], ["C", "4b", 0.1772, 0.7844, 0.275], ["O", "2a", 0, 0.8021, 0.7861], ["O", "4b", 0.1965, 0.9483, 0.1677], ["O", "4b", 0.2025, 0.268, 0.9029]]}}, "measured": ["The calculation began from the structure of COD 7202774 (CrystEngComm, 2007, doi:10.1039/b701788j)."], "notes_on_the_results": {"notes": ["DFT reaches this structure both by itself and after a learned potential has taken the relaxation's first steps. No distortion of lower symmetry was looked for, except any that an order of spins or orbitals brings, so the crystal may be unstable against one.", "Its volume ends 5% smaller than in the measured structure from which it began. The calculation leaves out thermal and zero-point expansion.", "The strongest bonds, judged by their lengths, form layers, and the shortest contact between those is H–H at 2.37 Å. Between atoms other than H it is Cu–C at 3.26 Å.", "The magnetic order is undecided, since the lowest states are too close to rank with confidence.", "The band gap is indirect, from the zone-boundary point k = (0, 0.5, 0) to a point near k = (0.4, 0.5, 0.01). Both edges of the gap belong to the minority spin. The least direct gap within one spin lies at a point near k = (0.36, 0.47, 0.01). Here k is in the reciprocal axes of the conventional cell."]}, "run_times": {"relaxation_and_ground_state": ["The learned potential PET-MAD, first guess at the structure, which DFT may not use (32 atoms): 60 s on 4 vCPUs (Intel Xeon).", "r²SCAN+rVV10 single point, 13 runs (spin-polarised): from 10 s (32 atoms, 36 k-points) to 16 s (64 atoms, 16 k-points, light settings) on 16 vCPUs (AMD EPYC), summing to 2.9 min.", "r²SCAN+rVV10 single point, 2 runs (32 atoms, 24 k-points, light settings): 10 s and 19 s (spin-polarised) on 4 vCPUs (AMD EPYC).", "r²SCAN+rVV10 relaxation, 5 runs (spin-polarised): from 24 s (32 atoms, 160 k-points, 2 steps) to 71 s (64 atoms, 80 k-points, 2 steps) on 16 vCPUs (AMD EPYC), summing to 3.1 min.", "r²SCAN+rVV10 single point with band energies, 3 runs (32 atoms, 160 k-points, spin-polarised): from 27 s (bands at 26 k-points) to 41 s (bands at 73 k-points) on 16 vCPUs (AMD EPYC), summing to 96 s.", "Together these used 2.1 vCPU-hours."]}}